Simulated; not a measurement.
{"formula": "C14H22N8O12", "space_group": "P-1", "property": "spin–orbit splittings at the band edges", "method": {"name": "r²SCAN with spin–orbit coupling", "program": "dft", "known_error": "In our tests on 11 semiconductors with no atom heavier than tellurium, r²SCAN's split-off energies were typically 5% under the measured ones (in Carrier and Wei, arXiv:cond-mat/0403409), while its gaps are usually too narrow, and its spin splittings have had only one test against measurement (Sakano et al., arXiv:1205.3005)."}, "notes": ["The bands, and so the gap, were made self-consistent with spin–orbit coupling, with no atom moved.", "The crystal has an inversion, which with time reversal keeps every level twofold, so no band's spins are split.", "Coordinates of k are in the reciprocal axes of the conventional cell.", "The remaining notes are on the crystal's structure and ground state.", "In a crystal of molecules, the gap in r²SCAN+rVV10 was typically 35 to 45% narrower than by G₀W₀ in our tests."], "structure": {"cell": {"a": 6.233, "b": 8.185, "c": 10.638, "alpha": 88.08, "beta": 101.44, "gamma": 109.96}, "sites": [["C", "2i", 0.0111, 0.3501, 0.3233], ["C", "2i", 0.0537, 0.7237, 0.9123], ["C", "2i", 0.0872, 0.7755, 0.7895], ["C", "2i", 0.145, 0.8434, 0.0153], ["C", "2i", 0.2103, 0.9478, 0.7728], ["C", "2i", 0.2637, 0.0145, 0.9929], ["C", "2i", 0.3742, 0.4951, 0.4799], ["H", "2i", 0.0451, 0.4104, 0.0735], ["H", "2i", 0.0261, 0.4818, 0.2938], ["H", "2i", 0.0926, 0.6877, 0.6023], ["H", "2i", 0.1241, 0.8073, 0.112], ["H", "2i", 0.246, 0.9976, 0.6805], ["H", "2i", 0.2449, 0.2326, 0.4238], ["H", "2i", 0.2857, 0.466, 0.5612], ["H", "2i", 0.3465, 0.3636, 0.3097], ["H", "2i", 0.3389, 0.1169, 0.0672], ["H", "2i", 0.3853, 0.1899, 0.8565], ["H", "2i", 0.3607, 0.6157, 0.4383], ["O", "2i", 0.1149, 0.7832, 0.3954], ["O", "2i", 0.2551, 0.0417, 0.4875], ["O", "2i", 0.2843, 1.0079, 0.291], ["O", "2i", 0.2789, 0.4252, 0.9057], ["O", "2i", 0.4807, 0.6333, 0.8001], ["O", "2i", 0.4715, 0.6173, 0.1945], ["N", "2i", 0.2186, 0.9426, 0.3902], ["N", "2i", 0.2509, 0.3523, 0.3821], ["N", "2i", 0.2919, 0.0606, 0.8736], ["N", "2i", 0.427, 0.4804, 0.8385]], "relaxed_in": "r²SCAN+rVV10", "starting_structure": "a measured one from the Crystallography Open Database"}, "values": {"r²SCAN_gap_without_the_coupling_eV": 2.81, "r²SCAN_gap_with_the_coupling_eV": 2.81, "valence_top_at": "zone-boundary point k = (0, 0.5, 0)", "conduction_bottom_at": "zone-boundary point k = (−0.5, 0.5, 0.5)", "valence_spin_splitting_meV": 0, "valence_spin_splitting_coefficient_α_eV_Å": 0, "conduction_spin_splitting_meV": 0, "conduction_spin_splitting_coefficient_α_eV_Å": 0}, "ground_state": {"method": "r²SCAN+rVV10", "program": "dft", "energy_above_hull_meV_per_atom": 453, "magnetic_order": "none"}, "notes_on_the_results": {"notes": ["Without the coupling, neither edge is a threefold level that lies clear of the other bands, so no split-off energy is given.", "The remaining notes are on the crystal's structure and ground state.", "Its volume ends 7% smaller than in the measured structure from which it began. The calculation leaves out thermal and zero-point expansion."]}, "run_times": {"this_property": ["r²SCAN single point, 2 runs (56 atoms): 9 s (24 k-points) and 22 s (90 k-points) on 16 vCPUs (Intel Xeon).", "r²SCAN single point with band energies, 3 runs (56 atoms, 24 k-points): from 10 s (bands at 59 k-points) to 27 s (bands at 126 k-points) on 16 vCPUs, summing to 48 s.", "r²SCAN+SOC single point with band energies (56 atoms, 24 k-points, with a search for the band edges over many further k-points): 31 s on 16 vCPUs (Intel Xeon).", "Together these used 29 vCPU-minutes."]}}